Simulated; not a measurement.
{"formula": "Na3NpV2Se6", "space_group": "C2/m", "property": "band gap", "method": {"name": "HSE06, without phonons or spin–orbit coupling", "program": "dft", "known_error": "We have no test on such magnets, and in our tests on four magnetic dioxides of actinides HSE06 missed the measured gap by 0.3 eV on average."}, "notes": ["The least direct gap is taken within one spin.", "HSE06 can open a false gap in a magnetic chalcogenide, pnictide or intermetallic compound of V, Cr, Fe, Co or Ni that is really a metal, or make a real gap far too wide: in one of our tests three times the measured one.", "HSE06 with spin–orbit coupling isn't set up here for magnets.", "Spin–orbit coupling, which is left out, splits a partly filled f shell, and may change this gap markedly.", "Coordinates of k are in the reciprocal axes of the conventional cell.", "The remaining notes are on the crystal's structure and ground state.", "A partly filled 5f shell has several states in r²SCAN, and a calculation can end in one that is up to 0.1 eV per atom above the lowest, with another gap and another ranking of the magnetic orders.", "The ground state's moments on neptunium are the spins alone, without the orbital moments that spin–orbit coupling brings. The real moments on neptunium, and their order, may be quite different, or they may vanish.", "Without a U, r²SCAN can turn an insulating sulfide or selenide with moments into a metal, as r²SCAN did GaV₄S₈ in our tests, though most such metals had no gap in HSE06 either.", "r²SCAN can give a metal moments that are too large, or that the real one lacks, and can choose the wrong order."], "caution": "The crystal's structure or ground state is in some doubt; see the notes after the results.", "values": {"band_gap_eV": 0.08, "gap_type": "indirect", "valence_top_at": "zone-boundary point k = (0, 1, 0.5)", "conduction_bottom_at": "Γ", "least_direct_gap_eV": 0.13, "least_direct_gap_at": "Γ", "band_gap_with_spin_orbit_eV": null}, "structure": {"cell": {"a": 6.774, "b": 11.74, "c": 7.241, "beta": 108.33}, "sites": [["Na", "2a", 0, 0, 0], ["Na", "4g", 0, 0.3378, 0], ["Np", "2d", 0, 0.5, 0.5], ["V", "4h", 0, 0.1675, 0.5], ["Se", "4i", 0.2178, 0, 0.7152], ["Se", "8j", 0.2505, 0.1769, 0.2838]], "relaxed_in": "r²SCAN", "starting_structure": "a calculated one from the Alexandria database"}, "ground_state": {"method": "r²SCAN", "program": "dft", "energy_above_hull_meV_per_atom": 0, "band_gap_eV": 0.0, "band_gap_with_spin_orbit_eV": 0.0, "magnetic_order": "ferromagnetic", "kind_of_order_is_decided_in_this_method": false}, "notes_on_the_results": {"notes": ["Both edges belong to the majority spin.", "The remaining notes are on the crystal's structure and ground state.", "The magnetic order is undecided, since the lowest states are too close to rank with confidence.", "The ground state's Fermi level lies about 0.1 eV below a gap of about 0.6 eV, with 1 hole between them for every 12 atoms. r²SCAN puts the filled 5f levels of neptunium too high and the empty ones too low, which can close a gap, and then makes its magnetic order unreliable."]}, "run_times": {"this_property": ["HSE06 single point with band energies, 2 runs (12 atoms, 4×4×4 k-mesh, spin-polarised): 7.6 min (bands at 5 k-points) and 7.7 min (bands at 8 k-points) on 16 vCPUs.", "HSE06 single point with band energies (12 atoms, 4×4×4 k-mesh, bands at 8 k-points, spin-polarised): 11 min on 32 vCPUs (Intel Xeon).", "PBEsol+U single point, 5 runs (12 atoms, 12 k-points, spin-polarised): 9 to 79 s each on 4 vCPUs (Intel Xeon), summing to 3.0 min.", "PBEsol+U search for the lowest filling of the orbitals (12 atoms, 12 k-points, spin-polarised, light settings): 2.5 min on 4 vCPUs (Intel Xeon).", "Together these used 10 vCPU-hours."]}}